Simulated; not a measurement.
{"formula": "C7H14AgF3O3S4Si", "space_group": "P2_1", "property": "relaxed structure and formation energy", "method": {"name": "r²SCAN+rVV10", "program": "dft", "known_error": "On molecular and organic crystals with hydrogen in our tests, none with a Hubbard U, it put 14 formation energies 0.1 eV per atom below their measured enthalpies, and made volumes 5% too small, on average. Its competing phases and elements may have used any of our builds. Put on one zero, their energies agreed within 0.13 meV per atom in nine of ten, but about one magnetic run in fifty ended in another state."}, "notes": ["The hull is built from a list of measured and predicted phases of these elements, in the same method. Most of those were relaxed by a learned potential and then loosely by DFT, which in a few left the potential's cell as it was.", "In our tests the cohesive energies of 22 transition metals missed by 0.4 eV per atom on average, and a compound carries its elements' errors in proportion.", "The formation energy leaves out zero-point energy, which matters with so much hydrogen.", "An organic compound can lie far above the hull and still keep, since its bonds change only over high barriers.", "The groups are judged by their atoms' distances, and leave out bonds to metals.", "A label such as H1 counts that element's sites, in the structure's order.", "Our list of phases has no other structure of this formula, so none was compared.", "r²SCAN+rVV10 puts Cu's and Ag's filled d levels too high, so such a compound's gap is typically 0.6 to 1.1 eV too narrow, and can close."], "structure": {"cell": {"a": 6.582, "b": 8.467, "c": 13.326, "beta": 92.42}, "sites": [["Ag", "2a", 0.2177, -0.0059, 0.0885], ["H", "2a", 0.0151, 0.8913, 0.5428], ["H", "2a", 0.0192, 0.6243, 0.2747], ["H", "2a", 0.0944, 0.2225, 0.515], ["H", "2a", 0.0987, 0.5012, 0.1087], ["H", "2a", 0.1615, 0.4125, 0.5603], ["H", "2a", 0.1587, 0.1135, 0.322], ["H", "2a", 0.2693, 0.5823, 0.0217], ["H", "2a", 0.2817, 0.1341, 0.8705], ["H", "2a", 0.345, 0.5846, 0.4426], ["H", "2a", 0.3499, 0.3143, 0.9318], ["H", "2a", 0.3412, 0.0898, 0.4218], ["H", "2a", 0.3964, 0.0269, 0.3004], ["H", "2a", 0.5154, 0.7067, 0.3786], ["H", "2a", 0.4509, 0.7541, 0.5024], ["Si", "2a", 0.1783, 0.8346, 0.3832], ["C", "2a", 0.0357, 0.3407, 0.5295], ["C", "2a", 0.073, 0.7442, 0.2597], ["C", "2a", 0.1546, 0.6099, 0.0758], ["C", "2a", 0.2249, 0.2476, 0.8957], ["C", "2a", 0.275, 0.8171, 0.7479], ["C", "2a", 0.2753, 0.0344, 0.3539], ["C", "2a", 0.3916, 0.7068, 0.4307], ["O", "2a", 0.3411, 0.3168, 0.1944], ["O", "2a", 0.4099, 0.8972, 0.9275], ["O", "2a", 0.4372, 0.6197, 0.8788], ["S", "2a", 0.0456, 0.2139, 0.994], ["S", "2a", 0.1332, 0.3649, 0.7904], ["S", "2a", 0.2785, 0.7263, 0.1739], ["S", "2a", 0.4679, 0.7848, 0.851], ["F", "2a", 0.0865, 0.8087, 0.781], ["F", "2a", 0.2987, 0.9613, 0.7075], ["F", "2a", 0.2919, 0.7104, 0.6749]], "relaxed_in": "r²SCAN+rVV10", "before_relaxation": {"source": "a measured one from the Crystallography Open Database", "space_group": "P2_1", "cell": {"a": 6.74, "b": 8.61, "c": 13.843, "beta": 93.57}, "sites": [["Ag", "2a", 0.2201, 0, 0.0863], ["H", "2a", 0.0114, 0.8663, 0.515], ["H", "2a", 0.0286, 0.6444, 0.2593], ["H", "2a", 0.0795, 0.2214, 0.5403], ["H", "2a", 0.1013, 0.5261, 0.1041], ["H", "2a", 0.1356, 0.3893, 0.5762], ["H", "2a", 0.1793, 0.0879, 0.3387], ["H", "2a", 0.2507, 0.5852, 0.03], ["H", "2a", 0.2567, 0.152, 0.8727], ["H", "2a", 0.3109, 0.598, 0.4478], ["H", "2a", 0.3361, 0.3013, 0.9267], ["H", "2a", 0.3472, 0.0517, 0.4191], ["H", "2a", 0.3803, 0.0141, 0.3104], ["H", "2a", 0.4442, 0.6482, 0.3644], ["H", "2a", 0.4633, 0.7344, 0.4642], ["Si", "2a", 0.181, 0.8238, 0.3739], ["C", "2a", 0.0312, 0.3254, 0.5474], ["C", "2a", 0.0816, 0.749, 0.2502], ["C", "2a", 0.1542, 0.6185, 0.0748], ["C", "2a", 0.2175, 0.2518, 0.8978], ["C", "2a", 0.2813, 0.8155, 0.755], ["C", "2a", 0.2842, 0.0173, 0.3587], ["C", "2a", 0.3728, 0.6844, 0.4178], ["O", "2a", 0.3496, 0.3168, 0.1857], ["O", "2a", 0.4093, 0.8979, 0.9249], ["O", "2a", 0.4366, 0.6265, 0.8817], ["S", "2a", 0.0462, 0.2185, 0.9922], ["S", "2a", 0.1205, 0.3698, 0.7979], ["S", "2a", 0.2788, 0.7344, 0.1682], ["S", "2a", 0.4643, 0.7862, 0.8547], ["F", "2a", 0.0989, 0.7979, 0.7821], ["F", "2a", 0.2931, 0.9586, 0.7194], ["F", "2a", 0.302, 0.7176, 0.6833]]}}, "values": {"formation_energy_eV_per_atom": -0.488, "energy_above_hull_meV_per_atom": 321, "cohesive_energy_eV_per_atom": 4.07, "band_gap_eV": 3.66, "gap_is_direct": false, "least_direct_gap_eV": 3.69, "density_g_per_cm3": 2.09, "volume_Å3_per_atom": 11.24, "magnetic_order": "none", "covalent_groups_of_non_metals_per_formula_unit": {"C6H14S3Si": 1, "CF3O3S": 1}, "dimensions_of_bonding": 2, "is_polar": true, "nearest_neighbours_Å": {"H–C": 1.09, "C–F": 1.34, "O–S": 1.44, "C–S": 1.8, "Si–C": 1.85, "Ag–S": 2.49}, "neighbours": {"Ag": "4 S (2 at 2.49 to 2.56 and 2 at 3.07 to 3.11 Å) and 2 O at 2.53 and 2.67 Å [1 more O at 3.17 Å]", "H1, H2, H3, H4, H5, H6, H7, H8, H9, H10, H11, H12, H13 and H14": "1 C at 1.09 to 1.10 Å", "Si": "4 C at 1.85 to 1.92 Å [SiC₄ tetrahedron]", "C1, C6 and C7": "3 H at 1.09 Å and 1 Si at 1.85 to 1.87 Å", "C2": "1 H at 1.10 Å, 2 S at 1.80 and 1.81 Å and 1 Si at 1.92 Å", "C3 and C4": "2 H at 1.09 Å (109 to 110° apart) and 2 S at 1.80 to 1.82 Å (S–C–S 114 to 116°)", "C5": "3 F (2 at 1.34 and 1 at 1.35 Å) and 1 S at 1.85 Å", "O1": "1 S at 1.44 Å", "O2 and O3": "1 S at 1.46 Å and 1 Ag at 2.53 to 2.67 Å (S–O–Ag 108 to 156°)", "S1": "2 C at 1.81 and 1.82 Å (101° apart) and 2 Ag at 2.49 and 3.11 Å", "S2": "2 C at 1.80 Å (101° apart) and 1 Ag at 3.07 Å", "S3": "2 C at 1.80 and 1.81 Å (100° apart) and 1 Ag at 2.56 Å", "S4": "3 O (1 at 1.44 and 2 at 1.46 Å) and 1 C at 1.85 Å", "F1, F2 and F3": "1 C at 1.34 to 1.35 Å"}, "shortest_distances_of_other_pairs_Å": {"Ag–C": 3.28}, "lowest_mixture_of_other_formulas": [{"formula": "CH4", "space_group": "I-43m", "share_of_atoms": 0.341, "formation_energy_eV_per_atom": -0.258, "structure_is_from": "the Materials Project"}, {"formula": "(H3O)2SiF6·4H2O", "space_group": "P2_1/c", "share_of_atoms": 0.292, "formation_energy_eV_per_atom": -1.651, "structure_is_from": "the Materials Project"}, {"formula": "C", "share_of_atoms": 0.144}, {"formula": "AgS2", "space_group": "Pa-3", "share_of_atoms": 0.091, "formation_energy_eV_per_atom": -0.093, "structure_is_by_analogy": true}, {"formula": "S", "share_of_atoms": 0.061}, {"formula": "SiOF2", "space_group": "P2_12_12_1", "share_of_atoms": 0.052, "formation_energy_eV_per_atom": -3.292, "structure_is_from": "our own calculations"}, {"formula": "SiO2", "space_group": "P3_221", "share_of_atoms": 0.019, "formation_energy_eV_per_atom": -3.055, "structure_is_from": "the Materials Project"}], "energy_above_that_mixture_meV_per_atom": 321}, "measured": ["Measured at an unlisted temperature: a = 6.740 Å, b = 8.610 Å, c = 13.843 Å and β = 93.57° (Inorganic Chemistry, 2008; COD 4306765). The relaxed volume is 7.5% smaller. In the measured cell, the relaxed fractional coordinates put every atom but H within 0.28 Å of its measured place, and every H within 0.71 Å. A measured place of H is often rough, above all where it was found with X-rays, which hardly see H and put it too near the atom that it is bonded to."], "notes_on_the_results": {"notes": ["DFT reaches this structure both by itself and after a learned potential has taken the relaxation's first steps. No distortion of lower symmetry was looked for, except any that an order of spins or orbitals brings, so the crystal may be unstable against one.", "Its volume ends 7% smaller than in the measured structure from which it began. The calculation leaves out thermal and zero-point expansion.", "The strongest bonds, judged by their lengths, form layers, and the shortest contact between those is H–H at 2.17 Å. Between atoms other than H it is C–F at 3.35 Å.", "The formation energy is relative to fcc Ag, H₂ molecules, diamond Si, graphite, O₂ molecules, orthorhombic S₈ and F₂ molecules.", "No moments survive from a start with parallel spins.", "The band gap is indirect, from Γ to the zone-boundary point k = (0.5, 0, 0). The least direct gap lies at Γ. Here k is in the reciprocal axes of the conventional cell."]}, "run_times": {"relaxation_and_ground_state": ["The learned potential PET-MAD, first guess at the structure, which DFT may not use (66 atoms): 36 s on 4 vCPUs (AMD EPYC).", "r²SCAN+rVV10 single point, 2 runs (66 atoms, 12 k-points, spin-polarised): 22 to 24 s each on 16 vCPUs (AMD EPYC).", "r²SCAN+rVV10 relaxation, 3 runs (66 atoms): from 35 s (48 k-points, 2 steps) to 59 s (12 k-points, 14 steps) on 16 vCPUs (AMD EPYC), summing to 2.3 min.", "r²SCAN+rVV10 single point with band energies, 3 runs (66 atoms, 18 k-points): from 23 s (bands at 10 k-points) to 43 s (bands at 42 k-points) on 16 vCPUs (AMD EPYC), summing to 1.7 min.", "Together these used 78 vCPU-minutes."]}}